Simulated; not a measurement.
{"formula": "TiCo2Pd", "space_group": "P4/mmm", "property": "plasma frequency and Fermi velocity", "method": {"name": "r²SCAN", "program": "The DFT code and BoltzTraP2 26.3.1", "known_error": "In our tests on 28 metals, its plasma frequencies missed the measured ones by 13% in the median and were mostly too high, most of all in the magnets Fe and FeSn, at 1.7 and 2.6 times the measured."}, "notes": ["BoltzTraP2 interpolated the bands from 360 irreducible k-points. The sums over the Fermi surface are at 300 K, without spin–orbit coupling. The plasma frequency is Drude's, unscreened. All electrons are taken to have one mean free path λ, which isn't calculated. Correlations that make electrons heavier are left out.", "These are the figures of the magnetic order that is given, and can change much with that order.", "The remaining notes are on the crystal's structure and ground state.", "r²SCAN puts the magnetic metals Cr, Fe and Co too low in energy beside many of their compounds, so one that has been made can seem unstable, most of all where that element is among its competing phases.", "r²SCAN can give a metal moments that are too large, or that the real one lacks, and can choose the wrong order."], "structure": {"cell": {"a": 3.677, "c": 3.802}, "sites": [["Ti", "1a", 0, 0, 0], ["Co", "2e", 0, 0.5, 0.5], ["Pd", "1c", 0.5, 0.5, 0]], "relaxed_in": "r²SCAN", "starting_structure": "a calculated one from the Alexandria database"}, "values": {"plasma_frequency_eV": 3.93, "rms_fermi_velocity_1e5_m_per_s": 3.94, "resistivity_times_mean_free_path_1e-16_ohm_m2": 14.3, "lowest_plasma_frequency_eV": 3.86, "highest_plasma_frequency_eV": 4.06, "resistivity_times_mean_free_path_along_best_axis_1e-16_ohm_m2": 12.5, "resistivity_times_mean_free_path_along_worst_axis_1e-16_ohm_m2": 15.5, "spin_polarisation_of_current_percent": -42}, "ground_state": {"method": "r²SCAN", "program": "dft", "energy_above_hull_meV_per_atom": 60, "magnetic_order": "ferrimagnetic"}, "notes_on_the_results": {"notes": ["The plasma frequency is 3.86 eV in the ab plane and 4.06 along c, with a root mean square of 3.93.", "The resistivity times λ is 15.5 × 10⁻¹⁶ Ω m² in the ab plane and 12.5 along c, with a harmonic mean of 14.3.", "The mean plasma frequency is 2.12 eV for the majority spin and 3.31 eV for the minority spin, which add in squares. In these sums the two spins have 0.03 and 0.46 states per eV and atom, with root-mean-square velocities of 8.03 and 3.44 × 10⁵ m/s. With one relaxation time, the current's spin polarisation is 42%, in favour of the minority spin."]}, "run_times": {"this_property": ["r²SCAN single point with band energies (4 atoms, 3,888 k-points, bands at 144 k-points, spin-polarised): 45 s on 4 vCPUs (Intel Xeon).", "r²SCAN single point with band energies, 2 runs (4 atoms, 3,888 k-points, spin-polarised): 7 s (bands at 320 k-points) and 18 s (bands at 360 k-points) on 16 vCPUs.", "BoltzTraP2, band interpolation and Boltzmann transport, 2 runs (4 atoms): 12 s (8 bands, 144 irreducible k-points) and 17 s (10 bands, 360 irreducible k-points) on 4 vCPUs (AMD EPYC).", "Together these used 12 vCPU-minutes."]}}